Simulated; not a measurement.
{"material": "amorphous Zr₇₆Si₂₄ oxynitride with 32% N", "nominal_atomic_percent": {"N": 20.25, "O": 43.04, "Si": 8.81, "Zr": 27.9}, "how_its_cells_were_made": "The learned potential PET-MAD-S 1.6 cooled 6 melts of about 98 atoms (starting temperature 3800 to 4400 K) at 83 to 260 K/ps, with its pressure corrected to DFT's, to 45% of their starting temperature, and then to 300 K in a few ps. VASP, in r²SCAN+rVV10 without spin, then relaxed each glass's atoms and volume at 0 K. Springs kept the hot anions from pairing. So fast a quench leaves more disorder than a real glass has, and the composition may really crystallise or unmix.", "cell": "Number 1 of 6. One cell's values scatter about the glass's.", "atoms_in_the_cell": {"N": 20, "O": 42, "Si": 9, "Zr": 27}, "structure": {"method": "A learned potential's quench, last relaxed in r²SCAN+rVV10 by our DFT code.", "cubic_cell_side_angstrom": 10.73, "positions_angstrom": {"N": [[6.25, 10.16, 10.11], [8.03, 1.6, 2.73], [9.96, 3.69, 1.5], [5.64, 1.07, 1.53], [2.18, 3.68, 4.26], [9.94, 2.41, 4.1], [10.32, 7.78, 1.22], [5.08, 3.99, 10.21], [5.16, 4.41, 7.45], [5.79, 3.32, 4.44], [8.18, 9.62, 1.08], [10.57, 4.7, 5.95], [3.64, 1.29, 3.62], [6.3, 6.12, 9.27], [8.6, 5.42, 10.69], [9.95, 2.03, 7.13], [5.96, 7.92, 0.95], [3.46, 0.15, 0.09], [10.46, 3.51, 9.57], [3.33, 3.63, 1.86]], "O": [[5.36, 7.68, 6.5], [5.35, 0.34, 5.34], [10.71, 7.71, 5.17], [2.39, 2.68, 10.02], [9.06, 0.08, 9.25], [1.39, 0.87, 5.19], [8.16, 4.41, 3.23], [6.38, 5.92, 4.55], [9.57, 10.38, 4.29], [6.24, 9.02, 3.99], [3.19, 6.79, 0.37], [7.78, 4.03, 5.9], [2.89, 6.5, 3.38], [4.23, 2.22, 6.64], [8.06, 9.01, 6.72], [10.72, 7.97, 9.01], [1.02, 5.67, 0.47], [4.64, 10.1, 7.84], [1.09, 6.7, 7.23], [8.37, 7.27, 2.92], [1.73, 3.05, 7.38], [0.92, 0.17, 9.89], [7.79, 1.12, 5.43], [2.91, 5.28, 8.7], [3.22, 9.09, 2.11], [2.29, 0.59, 7.77], [7.36, 3.54, 8.35], [2.72, 9.36, 5.61], [1.5, 1.85, 1.98], [10.56, 9.72, 6.93], [6.8, 0.72, 7.67], [4.94, 1.69, 9.14], [1.59, 8.78, 0.06], [5.31, 5.65, 2.28], [0.45, 6.04, 3.12], [0.95, 9.16, 3.04], [10.43, 10.56, 1.36], [3.15, 7.94, 8.58], [3.28, 5.67, 5.71], [8.03, 2.64, 10.73], [8.13, 8.01, 9.77], [8.82, 6.14, 8.03]], "Si": [[9.08, 3.04, 2.81], [9.17, 3.8, 10.66], [5.64, 0.27, 8.76], [2.63, 2.52, 3.03], [8.87, 1.12, 4.2], [7.97, 6.38, 9.44], [7.09, 8.82, 0.04], [6.08, 4.46, 8.9], [7.07, 4.46, 4.49]], "Zr": [[9.63, 5.98, 1.83], [10.02, 7.68, 7.11], [0.7, 2.83, 5.48], [1.73, 10.53, 1.44], [0.85, 9.63, 5.08], [6.41, 7.31, 3.04], [3.5, 3.29, 8.26], [1.69, 6.77, 9.36], [6.21, 2.65, 6.6], [2.69, 9.92, 9.11], [4.79, 9.87, 1.21], [4.19, 6.35, 7.33], [9.31, 4.06, 7.4], [7.58, 0.89, 0.72], [10.14, 9.39, 10.38], [5.71, 1.41, 3.64], [0.65, 1.82, 8.65], [1.77, 7.38, 1.87], [1.25, 3.7, 0.68], [4.27, 2.31, 0.43], [9.51, 9.06, 2.59], [1.23, 5.96, 5.1], [8.86, 0.21, 7.28], [3.34, 0.54, 5.83], [3.97, 4.89, 3.77], [6.2, 9.32, 6.06], [4.95, 5.98, 0.35]]}}, "density": {"method": "The volume that VASP's r²SCAN+rVV10 gave after the learned potential's quench.", "known_error": "It was 4% from the measured density (root mean square) in 45 oxide glasses and dense films.", "g_per_cm3": 4.93}, "thermal_conductivity": {"method": "Calculated by the harmonic theory of Allen and Feldman, in r²SCAN+rVV10 without spin, by our plane-wave PAW DFT code. That relaxed the cell's atoms again at its volume, to 0.003 eV/Å, and found its force constants by perturbation theory, at 500 eV and Γ. They were interpolated to 4×4×4 wavevectors, with the long-ranged forces of the Born charges. A mode's diffusivity sums its couplings to the others by the heat flux, and we gave that sum's delta function a Gaussian's standard deviation of 1.3 meV, which is four spacings of the lower half of the modes. The modes have Bose–Einstein statistics, and the structure is frozen at every temperature. Anharmonicity, the long free paths of sound waves, any electrons' heat and a film's interfaces are left out.", "known_error": "It usually reads low, and it failed its check on films. For about 55 bulk oxide glasses at room temperature, it gave a median 0.8 of the measured value, and 0.65 to 1.1 for eight in ten. About a quarter of those were measured as diffusivities, which we multiplied by our own heat capacities. For 19 oxide and nitride films the median was 0.8 too, but that range was 0.5 to 1.6, and it predicted the changes between one laboratory's films no better than assuming none. In–Zn and In–Ga–Zn oxides read 0.45 to 0.75, and no oxide of Hf or Zr could be checked. Other temperatures are nearly unchecked, and the cold values can be much lower still, as Si₃N₄'s was at 100 K.", "at_300_k_w_per_m_k": 0.928, "along_x_y_and_z_at_300_k_w_per_m_k": [0.878, 0.978, 0.929], "by_temperature_w_per_m_k": {"100 K": 0.452, "150 K": 0.635, "200 K": 0.766, "250 K": 0.86, "300 K": 0.928, "400 K": 1.02, "500 K": 1.06, "600 K": 1.1}}, "dielectric_response": {"method": "Perturbation theory in r²SCAN+rVV10 by our DFT code, on a shifted 2×2×2 mesh, with the ions' part from the harmonic modes at Γ. One soft mode can dominate that part in a cell.", "known_error": "These weren't themselves checked against measurements. In 356 oxide cells both constants were a median 2% above those of a method in VASP, whose static constant erred by about 25% against measured oxides. That one was 1.6 to 1.8 times too high for five of nine films with much La or Zr, and only 0.4 to 0.6 of the four highest measured constants, those of Nb₂O₅, SrTa₂O₆, LaLuO₃ and a bismuth borate.", "electronic_dielectric_constant": 5.07, "static_dielectric_constant": 22.9, "mean_born_charges_e": {"N": -2.96, "O": -2.54, "Si": 3.39, "Zr": 5.02}}, "notes_on_the_results": {"remarks": ["1 of the 6 melts showed Bragg peaks at first, and ended amorphous only when cooled again, faster."]}, "run_times": ["r²SCAN+rVV10 relaxation, perturbation theory with a field and Allen–Feldman sums in our DFT code (98 atoms): 524 s on 16 vCPUs (AMD EPYC)."]}